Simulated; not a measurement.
{"formula": "MgCdTeSe", "space_group": "R3m", "property": "lattice thermal conductivity", "of": {"temperature_K": 300}, "method": {"name": "the phonons' Boltzmann equation with three-phonon, four-phonon and isotope scattering, and wave-like tunnelling between branches, on forces from r²SCAN+rVV10", "program": "The DFT code, phono3py 4.13 and FourPhonon 1.3, with our own scripts for the force constants", "known_error": "In our test of r²SCAN near 300 K on 44 crystals that are bonded in three dimensions, it lay typically 13% above single crystals' measured values and 50% above polycrystals', and one in ten was off by a factor of 2."}, "notes": ["Mg and Cd are ordered here on sites with like surroundings, over which a real sample may mix them at random. The conductivity is the ordered model's. Scattering by disorder is left out, so the disordered alloy's may be several times lower, above all where it mixes unlike masses.", "The conductivity is a mean over directions, for the perfect lattice as it is at 0 K, whether or not that survives to this temperature.", "The force constants were fitted to the forces in 150 randomly displaced supercells, with Born charges found by perturbation theory with r²SCAN.", "The strongest bonds set the cubic forces' share, which says little of a loosely held atom.", "The carriers' medians are weighted by the heat that each mode carries, and that of the free path needn't be the product of the other two. These medians follow whichever modes still carry the heat, so more scattering can raise them.", "Branches are counted from the lowest at each wavevector.", "The phonons' mesh has 3,249 wavevectors, and a listed mode's share of the heat is that of all its equivalent wavevectors together. The modes nearest Γ also stand for the longer waves that the mesh misses, so their shares, and those of the lowest frequencies, depend on the mesh. The four-phonon rates are sampled at random, so the lifetime and share of a mode that is scattered mostly that way can be far off.", "Tunnelling between branches is in the conductivity, and is left out of the shares of the heat and of the medians.", "The grains' walls are taken to scatter every phonon. The values by axis within one grain have the bulk crystal's tunnelling.", "Wavevectors q are in the reciprocal axes of the conventional cell.", "The values leave out spin–orbit coupling.", "The remaining notes are on the crystal's structure and ground state.", "The gap in r²SCAN+rVV10 is typically 20 to 30% too narrow, by our tests.", "With spin–orbit coupling a gap in r²SCAN+rVV10 is usually too narrow, so it needn't be nearer the real one than the gap without."], "values": {"conductivity_W_per_m_K": 6.6, "conductivity_by_axis_W_per_m_K": {"a": 7.0, "b": 7.0, "c": 5.6}, "isotopically_pure_conductivity_W_per_m_K": 6.7, "conductivity_in_100_nm_grains_W_per_m_K": 3.6, "conductivity_by_axis_within_one_100_nm_grain_W_per_m_K": {"a": 4.3, "b": 4.3, "c": 2.3}, "frequency_below_which_heat_is_carried_in_100_nm_grains_cm-1": {"50%": 53, "90%": 99}, "percent_of_heat_by_the_lowest_three_branches_in_100_nm_grains": 53, "lattice_thermal_diffusivity_mm2_per_s": 5.0, "isochoric_heat_capacity_MJ_per_m3_K": 1.3, "heat_carriers": {"median_free_path_nm": 50, "median_speed_km_per_s": 1.8, "median_lifetime_ps": 28, "percent_of_heat_capacity_that_carries_half_the_heat": 2.0}, "frequency_below_which_heat_is_carried_cm-1": {"50%": 33, "90%": 86}, "percent_of_heat_by_frequency_cm-1": {"0 to 20": 28, "20 to 40": 29, "40 to 60": 17, "60 to 80": 13, "80 to 100": 8, "100 to 120": 2, "over 120": 3}, "percent_of_heat_by_branch": {"1": 20, "2": 26, "3": 23, "4": 17, "5": 11, "6": 2, "7 to 12": 1}, "modes_that_carry_the_most_heat": [{"branch": 3, "at": "q = (1/19, 0, 0)", "equivalent_wavevectors": 6, "frequency_cm-1": 18, "speed_km_per_s": 3.8, "lifetime_ps": 200, "percent_of_heat": 4.6}, {"branch": 3, "at": "q = (0, 0, 1/3)", "equivalent_wavevectors": 2, "frequency_cm-1": 20, "speed_km_per_s": 3.9, "lifetime_ps": 260, "percent_of_heat": 2.8}, {"branch": 2, "at": "q = (0, 1/19, 1/3)", "equivalent_wavevectors": 6, "frequency_cm-1": 15, "speed_km_per_s": 2.4, "lifetime_ps": 300, "percent_of_heat": 2.7}, {"branch": 2, "at": "q = (1/19, 0, 0)", "equivalent_wavevectors": 6, "frequency_cm-1": 8, "speed_km_per_s": 1.8, "lifetime_ps": 460, "percent_of_heat": 2.6}, {"branch": 3, "at": "q = (1/19, 0, 1/3)", "equivalent_wavevectors": 6, "frequency_cm-1": 24, "speed_km_per_s": 3.3, "lifetime_ps": 140, "percent_of_heat": 2.5}, {"branch": 1, "at": "q = (1/19, 0, 0)", "equivalent_wavevectors": 6, "frequency_cm-1": 8, "speed_km_per_s": 1.9, "lifetime_ps": 400, "percent_of_heat": 2.3}, {"branch": 3, "at": "q = (0, 1/19, 1/3)", "equivalent_wavevectors": 6, "frequency_cm-1": 25, "speed_km_per_s": 3.4, "lifetime_ps": 110, "percent_of_heat": 2.0}, {"branch": 1, "at": "q = (1/19, 0, 1/3)", "equivalent_wavevectors": 6, "frequency_cm-1": 13, "speed_km_per_s": 1.8, "lifetime_ps": 350, "percent_of_heat": 1.9}], "heat_capacity_weighted_anharmonic_linewidth_percent_of_frequency": 1.5, "cubic_forces_at_classical_thermal_displacements_percent_of_harmonic": 23, "four_phonon_percent_of_heat_carrying_phonons_scattering": 24, "tunnelling_percent_of_conductivity": 1}, "structure": {"cell": {"a": 4.409, "c": 21.656}, "sites": [["Mg", "3a", 0, 0, 0], ["Cd", "3a", 0, 0, 0.4864], ["Te", "3a", 0, 0, 0.8709], ["Se", "3a", 0, 0, 0.364]], "relaxed_in": "r²SCAN+rVV10", "starting_structure": "a calculated one from the Alexandria database"}, "ground_state": {"method": "r²SCAN+rVV10", "program": "dft", "energy_above_hull_meV_per_atom": 72, "magnetic_order": "none"}, "notes_on_the_results": {"notes": ["The conductivity would be 37% higher without four-phonon scattering, and 2% lower in the relaxation-time approximation.", "Our own correction for the longest sound waves, which phono3py's mesh samples poorly, gives 10% of the conductivity.", "By the fitted force constants, the lowest optical mode at Γ is 39 cm⁻¹, moving the atoms mostly perpendicular to c, with 53% of its kinetic energy on Se, 17% on Cd, 17% on Mg and 13% on Te; and the lowest mode of the waves that double the cell, at q = (0, 0, 3/2), is 24 cm⁻¹, moving the atoms mostly perpendicular to c, with 50% of its kinetic energy on Cd and 49% on Te. Under 40 cm⁻¹ the fit can be off by tens of cm⁻¹, and can hide a weak instability.", "A separate calculation of its harmonic spectrum, by frozen waves, found no imaginary mode at its own wavevectors."]}, "run_times": {"this_property": ["Drawing of randomly displaced supercells: 1 s on 4 vCPUs (Intel Xeon).", "r²SCAN+rVV10 single point, 98 runs: from 10 s (24 atoms, 12 k-points) to 31 s (32 atoms, 18 k-points) on 16 vCPUs (AMD EPYC), summing to 24 min.", "r²SCAN+rVV10 single point, 56 runs: from 10 s (16 atoms, 2×2×2 k-mesh) to 26 s (20 atoms, 12 k-points) on 4 vCPUs (AMD EPYC), summing to 19 min.", "r²SCAN DFPT permittivity and Born charges with their ground state (4 atoms, 196 k-points, further k-points of its own for the field's response): 46 s on 4 vCPUs (AMD EPYC).", "phono3py and FourPhonon, phonon Boltzmann transport with three-phonon scattering and randomly sampled four-phonon processes, after a fit of force constants to given forces (4 atoms, 3,249 three-phonon q-points): 1.9 min on 16 vCPUs (Intel Xeon).", "Together these used 8.2 vCPU-hours."]}}